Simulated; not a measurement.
{"formula": "SrNb2O4", "space_group": "Pbcm", "property": "point defect", "of": {"defect": "N on O's site", "site": ["O", "8e", 0.0093, 0.1445, 0.5044]}, "method": {"name": "HSE06 supercell at one k-point, with the atoms held where r²SCAN left them after a search in PBEsol, and corrected for its size", "program": "VASP 6.6.1, with our DFT code for the band gap and the permittivities, and pydefect 0.10.1 for the correction", "known_error": "Only two deep acceptors' levels were checked, which were 0.06 and 0.13 eV deeper than measured."}, "notes": ["Only the nearest neighbours are listed, so longer bonds may be left out.", "The remaining notes are on the crystal's structure and ground state.", "The gap in r²SCAN is typically 20 to 30% too narrow, by our tests."], "caution": "Some of these results are doubtful; see the notes after them.", "values": {"host_band_gap_eV": 1.89, "stable_charges": [0, -1], "transition_levels": [{"charges": "0/-1", "above_valence_band_eV": null, "below_conduction_band_eV": null}]}, "structure": {"cell": {"a": 5.092, "b": 12.537, "c": 5.879}, "sites": [["Sr", "4d", 0.1987, 0.0036, 0.25], ["Nb", "4c", 0.3454, 0.25, 0], ["Nb", "4d", 0.1572, 0.7472, 0.25], ["O", "4d", 0.4876, 0.6461, 0.25], ["O", "4d", 0.4886, 0.8507, 0.25], ["O", "8e", 0.0093, 0.1445, 0.5044]], "relaxed_in": "r²SCAN", "starting_structure": "a calculated one from the Materials Project"}, "ground_state": {"method": "r²SCAN", "program": "our DFT code", "energy_above_hull_meV_per_atom": 0, "magnetic_order": "none"}, "notes_on_the_results": {"notes": ["Charges from +1 to −1 were calculated, in a supercell of 112 atoms whose images lie 11.8 Å apart. There, at one mean-value k-point, away from Γ, VASP relaxed eight defect structures with PBEsol, and then, with r²SCAN, the best at each charge that the defect held. A relaxation stops, often at its first step in the second functional, once it is predicted to gain under 4 meV more in the first or 8 meV in the second, and that gain is counted. One that runs out of steps may have up to 50 meV left. The size correction (after Kumagai and Oba) uses a static permittivity of 8.0 to 14.1 by axis. Of three sites it is on the one that is lowest at a charge of −1, by 0.16 and 0.24 eV in PBEsol. Its other charges were started only there, and on another site its levels may differ.", "VASP then ran HSE06 on two of the defect's structures and on the perfect cell, with the atoms held. Those are the states that were stable in r²SCAN or might become so, and the hybrid hasn't tested any other charge. The valence-band top is the perfect cell's highest level, moved by r²SCAN's step from its k-point to the true top, and the gap of 1.9 eV is HSE06's by our DFT code.", "A carrier is widely spread in the hybrid. In so small a cell its exchange with itself and the size correction then make its level too deep, so that isn't settled. In our tests such acceptors came out 0.15 to 0.35 eV deeper than measured.", "As the Fermi level rises through the gap, the defect's charge goes from 0 to −1. (0/−1) isn't settled, and came out 0.07 eV above the valence-band top and 1.82 eV below the conduction-band bottom. No positive state was found to be stable in the gap.", "Counting from the valence-band top, the study from r²SCAN's energies, in the same gap, has (0/−1) shallow, about 0.067 eV from the valence-band top by a hydrogen-like model.", "At a charge of −1, it has 3 Nb at 2.13 Å and 2 Sr at 2.48 to 2.54 Å, where O had 3 Nb at 2.16 Å and 2 Sr at 2.51 to 2.58 Å. At a charge of 0, with one unpaired electron, it has 3 Nb at 2.12 Å and 2 Sr at 2.49 to 2.55 Å, where O had 3 Nb at 2.16 Å and 2 Sr at 2.51 to 2.58 Å.", "At a charge of 0 a carrier has a wide orbital, which in so small a cell gains up to 0.09 eV too much by exchange with itself, so it may be bound that much less."]}, "run_times": {"this_property": ["Our DFT code, r²SCAN single point (28 atoms, 24 k-points): 16 s on 4 vCPUs (Intel Xeon 6975P-C).", "Our DFT code, HSE06 single point with band energies (28 atoms, 64 k-points, bands at 3 k-points): 2.8 min on 32 vCPUs (AMD EPYC).", "Our DFT code, r²SCAN single point with band energies (28 atoms, 64 k-points, bands at 4 k-points): 27 s on 4 vCPUs (AMD EPYC).", "Our DFT code, r²SCAN DFPT Γ-point phonons, permittivity and Born charges with their ground state (28 atoms, 48 k-points, further k-points of its own for the field's response): 2.4 min on 16 vCPUs (AMD EPYC).", "pydefect, finite-size charge corrections, 16 runs: 2 to 3 s each on 4 vCPUs, summing to 44 s.", "Its runs, timed or not, include those on the perfect crystal, and the semilocal search for the defect's structures."]}}